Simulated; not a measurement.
{"reaction": "[TiO(OH)₄]²⁻ + H₃PO₄ ⇌ [Ti(PO₄)(OH)₃(H₂O)]²⁻ + H₂O", "what": "Exchange of hydroxide, oxide or water for H₃PO₄, to give Ti(IV) with 1 × phosphate, at a net charge of −2", "ligand": {"name": "phosphate", "as_a_neutral_molecule": "H₃PO₄", "SMILES_without_its_movable_protons,_and_with_its_donors_numbered": "[O-:1]P([O-:2])([O-:3])=[O:4]"}, "about": "An equilibrium in water at 25 °C and infinite dilution, of the sort that decides what wet etches, cleans and polishes dissolve and keep in solution. A complex here has one central atom, and is given in its lowest form found, with whatever number of bound waters that has. Ions and ligands are crossed to fill series, so many of these species would really precipitate, polymerise or react further, or form too slowly to be seen, and none of that is considered.", "series": ["Exchange of hydroxide, oxide or water for H₃PO₄, to give M(IV) with 1 × phosphate, at a net charge of −2", "Exchange of hydroxide, oxide or water for L, with a charge of 0, to give Ti(IV) with 1 × L, at a net charge of −2", "Exchange of hydroxide, oxide or water for H₃PO₄, to give Ti(IV) with n × phosphate, at a net charge of −2", "Exchange of hydroxide, oxide or water for H₃PO₄, to give Ti(IV) with 1 × phosphate, at a net charge of q"], "method": {"solvent": "There are two models of the water, both inside a continuum. The fuller one gives each solute 12 explicit outer waters, beyond any that are bound to its centre. The other has no outer waters. The continuum has no hydrogen bonds, and hydrates small or highly charged ions too weakly, so without outer waters a reaction that neutralises charge is often too favourable by many powers of ten.", "structures": "The learned potential OrbMol-v2, with a cheap continuum and corrections from DFT, searched the number of bound waters, the donors, the protons' places, the shape and the conformation. The lowest forms were then relaxed in B3LYP-D4 by PySCF, in C-PCM water with SMD's radii, with def2-SVP on H to F, def2-TZVP on heavier atoms (less the main groups' f functions), and diffuse functions on N, chalcogens and halogens. They were ranked by their free energy in ωB97M-V, the main method, less 8 kJ/mol for each bound water, which is our estimate of its gain from outer waters. The lowest was given outer waters, as were any close second and any likely form with one or two more bound waters, which may last only among outer ones. The lowest of those was then taken, by that method and the potential's vibrations, or by DFT's own where those were in doubt. It's used in every method. The model with no outer waters uses the form from which that cluster was begun, which needn't be its own lowest. Except under its clusters, a species is described below as it is with no outer waters.", "outer_waters": "The learned potential searched about 250 arrangements of the outer waters on that form, and B3LYP-D4 relaxed the whole of the likeliest cluster in which the solute keeps its protons and ligands. Its vibrations are from one-sided differences of DFT's forces, less the potential's estimate of their anharmonic error. A solute X has the chemical potential of X(H₂O)₁₂, less that of (H₂O)₁₂ at a twelfth of the liquid's concentration. One minimum so stands for the liquid's many arrangements. Bound waters may come off as it relaxes, which leaves more than 12 outer ones, and those further ones are subtracted at water's own chemical potential. The solute's conformation isn't searched again among the waters, so it may keep an inner hydrogen bond that they would really open. A free ligand, or an ion with only water's ligands, usually has the mean of two or three independent searches. Any CCSD(T) value with outer waters is ωB97M-V's, plus what CCSD(T) changes in the reaction without them, in which each proton is for this counted as H₃O⁺ less H₂O. There is none if a species has another form among the waters.", "free_energies": "All methods share the terms for nuclear motion: a rigid rotor with B3LYP-D4's unscaled harmonic vibrations, from differences of its forces, with Grimme's free-rotor entropy for modes under about 100 cm⁻¹. Small imaginary wavenumbers, which waters' nearly free turns often give, count as real. The terms include the spin's multiplicity and the symmetry number, which for a complex and its clusters is that of its donors on the nearest ideal polyhedron, halved if it's chiral and its ligand isn't. A linear complex has the whole molecule's, if that is larger. Other forms, conformers and orbital degeneracy aren't counted. Solutes are at 1 mol/L, and water is the pure liquid.", "stand_ins": "So it searched again, with a closed-shell element standing in for the centre, for the forms and outer waters of [TiO(OH)₄]²⁻, and for the forms and outer waters of [Ti(PO₄)(OH)₃(H₂O)]²⁻. DFT relaxed both results with the real element, and the second was taken if it was clearly lower or a new form.", "energies": "Final energies are single points by PySCF, in the def2-TZVPD basis with density fitting, in SMD's continuum of water at 25 °C, with SMD18's radii for Br and I and at least 2 Å for each metal. Elements past Kr have def2's scalar-relativistic core potentials, and there is no other relativity, no spin–orbit coupling and no counterpoise correction. The second continuum is C-PCM, with 1.2 times the van der Waals radii (1.32 Å for H, and at least 2.4 Å for metals) and no surface tensions. The values in a vacuum are on the same structures. There most ions with two or more negative charges don't bind their last electrons, which only the basis holds in. CCSD(T) is a composite estimate of its basis limit in a vacuum, with ωB97M-V's solvation energy added: Hartree–Fock in quadruple zeta, MP2's correlation extrapolated from triple and quadruple zeta (both by PySCF), and Psi4's DLPNO-CCSD(T) less its local MP2 in triple zeta, with its normal cut-offs, but for a tight one on pairs and looser ones on triples. The bases are jun-cc-pV(n+d)Z for H, B to F and Al to Cl, cc-pwCVnZ for the d block, and aug-cc-pwCVnZ less its highest diffuse shell for the heavier p block, with core potentials from Cu on. The d block's outer cores and the heavier p block's d shells are correlated, and other cores are frozen. On 14 small reactions of ours, the local approximation was 0.014 eV (0.6% of their mean size) from canonical CCSD(T) on average, and at most 0.04 eV (3%), and bound every complex a little too weakly. The local approximation can err more for a metal's oxo ions than for other species. On seven such reactions it was within 0.04 eV of canonical CCSD(T) for four, and off by 1.0, 2.2 and 2.3 powers of ten for the rest, the last being for HMnO₄'s pKa with no outer waters, which it puts at −2.0 against the canonical −4.3 (about 50% off).", "water": "With outer waters, a water molecule's chemical potential is the step from (H₂O)₁₂ to (H₂O)₁₃, by the means of about 16 searches of each. Without them, it's that of one molecule in the continuum, at 55.34 mol/L.", "properties": "Charges, spins and Wiberg's bond orders are of ωB97M-V's orbitals in SMD, in intrinsic atomic orbitals that are built on the free atoms' Hartree–Fock orbitals. The frontier levels are that calculation's too, where the lowest empty one is often a diffuse state, and the dipole is about the centre of mass.", "tests": "Of 464 species that were searched again with twice the starts, 13 came out over 14 kJ/mol lower with outer waters, which is 2.5 powers of ten in a constant, and 13 as much higher. The largest fall was 25 kJ/mol. Of 925 searches of outer waters on ions that had several, 1 ended over 25 kJ/mol above their middle one, or the lower of two. Such a stray is left out, but wouldn't be noticed in a complex with a ligand, which nearly always has only one. In 189 reactions with no outer waters, ωB97M-V/def2-QZVPPD was 2.9 kJ/mol from the main method on average (4.2% of their free energies' mean size). In 189 reactions with no outer waters, ωB97M-V by Psi4 was 0.9 kJ/mol from the main method on average (1.3% of their free energies' mean size).", "runs": "The runs below include those on rival forms, whose warnings needn't apply to the forms that are used."}, "results": [{"model": "with 12 outer waters", "equation": "[TiO(OH)₄]²⁻ + H₃PO₄ ⇌ [Ti(PO₄)(OH)₃(H₂O)]²⁻ + H₂O", "known_error": "We found too few measured constants of this sort to check it. As a rough guide, this is the check of our binding constants. Against 553 binding constants that were measured, or follow from measured constants, ωB97M-V's values with 12 outer waters were 2.5 powers of ten off on average (50% of their mean size), with a mean error of +1.8.", "scatter": "Independent searches of one solute's outer waters scatter by about 6 kJ/mol, which here is a standard deviation of about 1.4 in the value.", "log₁₀ K of exchange": {"ωB97M-V": 12.0, "PBE0-D3(BJ)": 11.3, "r²SCAN-D4": 10.3}}, {"model": "with no outer waters", "equation": "[TiO(OH)₄]²⁻ + H₃PO₄ ⇌ [Ti(PO₄)(OH)₃(H₂O)]²⁻ + H₂O", "known_error": "We found too few measured constants of this sort to check it. As a rough guide, this is the check of our binding constants. Against 553 binding constants that were measured, or follow from measured constants, ωB97M-V's values with no outer waters were 9.3 powers of ten off on average (185% of their mean size), with a mean error of +9.3.", "log₁₀ K of exchange": {"ωB97M-V": 21.6, "PBE0-D3(BJ)": 22.4, "r²SCAN-D4": 23.1, "LC-ωPBE-D3(BJ)": 22.1}, "in_another_continuum": {"ωB97M-V in C-PCM": 24.7}}], "free_energy's_parts_kJ_per_mol": {"ωB97M-V energy in a vacuum": -266.4, "ωB97M-V SMD solvation": 117.9, "B3LYP-D4 nuclear motion, with spin and symmetry": 25.4, "total with no outer waters": -123.1, "ωB97M-V change to the model with outer waters": 54.6, "total with 12 outer waters": -68.5}, "species": [{"species": "[TiO(OH)₄]²⁻", "spin": "singlet", "coordination_number": 5, "shape": "distorted square pyramidal", "bonds_to_the_centre": [{"donor": "O", "B3LYP-D4_lengths_Å": [1.699], "ωB97M-V_bond_orders": [1.61]}, {"donor": "OH", "B3LYP-D4_lengths_Å": [1.986, 1.986, 1.986, 1.987], "ωB97M-V_bond_orders": [0.59, 0.59, 0.59, 0.59]}], "ωB97M-V_charges_e": {"Ti": 1.4, "OH, on average": -0.62, "O": -0.92}, "most_positive_proton": {"on": "O", "ωB97M-V_charge_e": 0.368, "B3LYP-D4_bond_length_Å": 0.968}, "ωB97M-V_levels_eV": {"highest filled": -9.568, "lowest empty": 0.931}, "ωB97M-V_dipole_D": 0.62, "ωB97M-V_SMD_solvation_energy_kJ_per_mol": -952.8, "CCSD_T1_diagnostic": 0.0246, "B3LYP-D4_zero_point_energy_kJ_per_mol": 137.0, "symmetry_number": 4, "searched": {"relaxations by the learned potential": 528, "constitutions ranked by DFT": 25, "forms that DFT began to relax": 16}, "other_forms": [{"form": "[Ti(OH)₆]²⁻", "spin": "singlet", "shape": "octahedral", "donors": {"OH": 6}, "free_energy_above_it_with_no_outer_waters_kJ_per_mol": {"ωB97M-V": 21.9, "PBE0-D3(BJ)": 25.0, "r²SCAN-D4": 15.3, "LC-ωPBE-D3(BJ)": 30.5}}, {"form": "[TiO₂(OH)₂]²⁻", "spin": "singlet", "shape": "tetrahedral", "donors": {"OH": 2, "O": 2}, "free_energy_above_it_with_no_outer_waters_kJ_per_mol": {"ωB97M-V": 20.9, "PBE0-D3(BJ)": 13.7, "r²SCAN-D4": 19.2, "LC-ωPBE-D3(BJ)": 15.7}}], "forms_compared_with_outer_waters": {"about": "Each is from its own search, and as DFT left it. Their free energies are by ωB97M-V and the learned potential's vibrations, and are unsure by about 10 kJ/mol. ", "forms": [{"form": "[TiO(OH)₄]²⁻", "spin": "singlet", "shape": "square pyramidal", "donors": {"OH": 4, "O": 1}, "free_energy_kJ_per_mol": 0}, {"form": "[Ti(OH)₆]²⁻", "spin": "singlet", "shape": "octahedral", "donors": {"OH": 6}, "free_energy_kJ_per_mol": 19}]}, "its_clusters_with_outer_waters": [{"hydrogen_bonds_given_to_the_outer_waters": 1, "hydrogen_bonds_taken_from_them": 8, "ωB97M-V_charge_on_them_e": -0.67, "B3LYP-D4_bonds_to_the_centre_Å": {"O": [1.688], "OH": [1.976, 1.983, 1.992, 2.008]}, "ωB97M-V_chemical_potential_less_that_with_no_outer_waters_kJ_per_mol": -42.1}, {"hydrogen_bonds_given_to_the_outer_waters": 4, "hydrogen_bonds_taken_from_them": 10, "ωB97M-V_charge_on_them_e": -0.76, "B3LYP-D4_bonds_to_the_centre_Å": {"O": [1.701], "OH": [1.979, 1.98, 1.982, 1.982]}, "ωB97M-V_chemical_potential_less_that_with_no_outer_waters_kJ_per_mol": -54.4}]}, {"species": "H₃PO₄", "spin": "singlet", "the_ligands'_movable_protons_are_on": {"phosphoryl O": 3}, "most_positive_proton": {"on": "O", "ωB97M-V_charge_e": 0.447, "B3LYP-D4_bond_length_Å": 0.974}, "ωB97M-V_most_negative_donor's_charge_e": -1.07, "ωB97M-V_levels_eV": {"highest filled": -11.411, "lowest empty": 0.732}, "ωB97M-V_dipole_D": 5.22, "ωB97M-V_SMD_solvation_energy_kJ_per_mol": -77.8, "CCSD_T1_diagnostic": 0.0125, "B3LYP-D4_zero_point_energy_kJ_per_mol": 125.3, "symmetry_number": 1, "searched": {"relaxations by the learned potential": 176, "constitutions ranked by DFT": 1, "forms that DFT began to relax": 5}, "its_clusters_with_outer_waters": [{"hydrogen_bonds_given_to_the_outer_waters": 3, "hydrogen_bonds_taken_from_them": 3, "ωB97M-V_charge_on_them_e": 0.23, "ωB97M-V_chemical_potential_less_that_with_no_outer_waters_kJ_per_mol": -22.8}, {"hydrogen_bonds_given_to_the_outer_waters": 3, "hydrogen_bonds_taken_from_them": 5, "ωB97M-V_charge_on_them_e": 0.2, "ωB97M-V_chemical_potential_less_that_with_no_outer_waters_kJ_per_mol": -31.6}, {"hydrogen_bonds_given_to_the_outer_waters": 3, "hydrogen_bonds_taken_from_them": 4, "ωB97M-V_charge_on_them_e": 0.23, "ωB97M-V_chemical_potential_less_that_with_no_outer_waters_kJ_per_mol": -32.0}]}, {"species": "[Ti(PO₄)(OH)₃(H₂O)]²⁻", "spin": "singlet", "coordination_number": 6, "shape": "distorted octahedral", "opposite_each_other": ["H₂O and OH", "OH and phosphoryl O of PO₄", "OH and phosphoryl O of PO₄"], "bonds_to_the_centre": [{"donor": "phosphoryl O of PO₄", "B3LYP-D4_lengths_Å": [1.99, 2.062], "ωB97M-V_bond_orders": [0.59, 0.48]}, {"donor": "OH", "B3LYP-D4_lengths_Å": [1.855, 1.875, 1.876], "ωB97M-V_bond_orders": [0.92, 0.86, 0.86]}, {"donor": "H₂O", "B3LYP-D4_lengths_Å": [2.412], "ωB97M-V_bond_orders": [0.18]}], "ωB97M-V_charges_e": {"Ti": 1.46, "PO₄": -2.19, "H₂O": 0.04, "OH, on average": -0.44}, "most_positive_proton": {"on": "O", "ωB97M-V_charge_e": 0.413, "B3LYP-D4_bond_length_Å": 0.969}, "ωB97M-V_levels_eV": {"highest filled": -9.478, "lowest empty": 0.842}, "ωB97M-V_dipole_D": 9.51, "ωB97M-V_SMD_solvation_energy_kJ_per_mol": -881.9, "CCSD_T1_diagnostic": 0.022, "B3LYP-D4_zero_point_energy_kJ_per_mol": 208.7, "symmetry_number": 1, "searched": {"relaxations by the learned potential": 1320, "constitutions ranked by DFT": 127, "forms that DFT began to relax": 29}, "other_forms": [{"form": "[Ti(PO₄)(OH)₃]²⁻", "spin": "singlet", "shape": "trigonal bipyramidal", "donors": {"phosphoryl O of PO₄": 2, "OH": 3}, "free_energy_above_it_with_no_outer_waters_kJ_per_mol": {"ωB97M-V": -1.7, "PBE0-D3(BJ)": -5.3, "r²SCAN-D4": 2.0, "LC-ωPBE-D3(BJ)": -5.8}}, {"form": "[TiO(HPO₄)(OH)₂]²⁻", "spin": "singlet", "shape": "square pyramidal", "donors": {"phosphoryl O of HPO₄": 2, "OH": 2, "O": 1}, "the_ligands'_movable_protons_are_on": {"phosphoryl O": 1}, "free_energy_above_it_with_no_outer_waters_kJ_per_mol": {"ωB97M-V": -1.7, "PBE0-D3(BJ)": -2.2, "r²SCAN-D4": 7.3, "LC-ωPBE-D3(BJ)": -7.9}}], "B3LYP-D4_harmonic_wavenumbers_cm⁻¹": "90 108 118 151 161 176 207 217 219 244 251 272 281 315 337 356 401 483 501 510 523 528 551 562 578 614 630 661 846 884 906 1023 1130 1591 3257 3787 3799 3808 3809", "B3LYP-D4_atoms_Å": "Ti 0.000 0.000 0.000; O 0.471 -1.706 -1.057; P -0.411 -1.339 -2.319; O -0.748 0.148 -1.838; O -1.698 -2.160 -2.301; O 0.354 -1.368 -3.617; O -2.054 -1.241 0.245; O 0.572 -0.925 1.527; O -1.087 1.324 0.765; O 1.515 1.040 -0.255; H 0.827 -1.857 1.456; H -2.134 -1.718 -0.624; H -2.021 1.109 0.909; H 1.532 1.624 -1.029; H -1.943 -1.936 0.911", "forms_compared_with_outer_waters": {"about": "Each is from its own search, and as DFT left it. Their free energies are by ωB97M-V and the learned potential's vibrations, and are unsure by about 10 kJ/mol. ", "forms": [{"form": "[Ti(PO₄)(OH)₃(H₂O)]²⁻", "spin": "singlet", "shape": "octahedral", "donors": {"phosphoryl O of PO₄": 2, "H₂O": 1, "OH": 3}, "free_energy_kJ_per_mol": 0}, {"form": "[Ti(PO₄)(OH)₃]²⁻", "spin": "singlet", "shape": "trigonal bipyramidal", "donors": {"phosphoryl O of PO₄": 2, "OH": 3}, "free_energy_kJ_per_mol": 13}]}, "its_clusters_with_outer_waters": [{"hydrogen_bonds_given_to_the_outer_waters": 4, "hydrogen_bonds_taken_from_them": 9, "ωB97M-V_charge_on_them_e": -0.4, "B3LYP-D4_bonds_to_the_centre_Å": {"phosphoryl O of PO₄": [2.064, 2.07], "OH": [1.816, 1.844, 1.885], "H₂O": [2.46]}, "ωB97M-V_chemical_potential_less_that_with_no_outer_waters_kJ_per_mol": -31.4}], "the_first_cluster's_B3LYP-D4_atoms_Å": "Ti 0.000 0.000 0.000; O 0.758 -1.210 -1.490; P -0.339 -0.872 -2.572; O -1.032 0.292 -1.770; O -1.312 -2.050 -2.705; O 0.260 -0.437 -3.892; O -1.592 -1.874 0.055; O 0.873 -1.047 1.303; O -1.316 0.857 0.967; O 1.180 1.376 -0.124; H 0.711 -2.011 1.348; H -1.691 -2.132 -0.892; H -2.252 0.563 0.971; H 1.907 1.447 -0.814; H -1.145 -2.643 0.478; O -3.749 0.573 -1.914; H -2.761 0.550 -1.871; H -3.958 -0.213 -2.467; O 0.131 -3.756 1.047; H 0.645 -3.961 0.220; H 0.106 -4.565 1.578; O 1.487 -3.822 -1.278; H 0.947 -4.210 -2.001; H 1.297 -2.852 -1.358; O 2.998 1.861 1.936; H 2.809 1.138 2.578; H 2.286 1.759 1.263; O -0.218 -4.365 -3.445; H -0.712 -3.542 -3.170; H -0.887 -5.059 -3.544; O -3.869 -0.390 0.685; H -3.959 -0.024 -0.228; H -3.207 -1.104 0.565; O 0.861 -2.665 -5.487; H 0.651 -1.851 -4.975; H 0.526 -3.381 -4.911; O 2.218 -0.301 3.496; H 2.928 -0.949 3.624; H 1.712 -0.626 2.701; O 3.209 1.647 -1.805; H 3.932 1.363 -1.201; H 3.180 0.996 -2.549; O 2.923 -0.035 -3.955; H 1.942 -0.196 -3.930; H 3.320 -0.910 -3.827; O -3.883 -1.781 -3.439; H -2.928 -1.913 -3.193; H -4.358 -2.495 -2.990; O 4.976 0.998 0.246; H 4.330 1.322 0.926; H 5.737 1.593 0.319"}], "run_times": ["a search by a learned potential (OrbMol-v2, with a cheap continuum), with single points by B3LYP-D4 in C-PCM water in PySCF, 3 runs (3 to 13 atoms): 18 to 83 s each on 8 vCPUs (AMD EPYC).", "relaxation of the likeliest forms by B3LYP-D4 in C-PCM water, in PySCF, 10 runs (13 to 18 atoms): 86 to 582 s each on 8 vCPUs (AMD EPYC).", "a search by a learned potential (OrbMol-v2, with a cheap continuum), with single points and forces by B3LYP-D4 in C-PCM water in PySCF (16 atoms): 226 s on 8 vCPUs (AMD EPYC).", "a search by a learned potential (OrbMol-v2, with a cheap continuum and a closed-shell stand-in for the centre), with single points by B3LYP-D4 in C-PCM water in PySCF (13 atoms): 100 s on 8 vCPUs (Intel Xeon).", "a search by a learned potential (OrbMol-v2, with a cheap continuum and a closed-shell stand-in for the centre), with single points and forces by B3LYP-D4 in C-PCM water in PySCF (16 atoms): 218 s on 8 vCPUs (AMD EPYC).", "relaxation of the likeliest forms by B3LYP-D4 in C-PCM water, in PySCF, 2 runs (3 to 8 atoms): 17 to 136 s each on 4 vCPUs (AMD EPYC).", "vibrations by B3LYP-D4 in C-PCM water, in PySCF, 4 runs (3 to 10 atoms): 5 to 198 s each on 4 vCPUs (AMD EPYC).", "def2-TZVPD single points in PySCF, in four functionals in SMD water, and in ωB97M-V also in C-PCM and a vacuum, 21 runs (3 to 18 atoms): 11 to 890 s each on 4 vCPUs (AMD EPYC, Intel Xeon).", "vibrations by B3LYP-D4 in C-PCM water, in PySCF, 4 runs (12 to 15 atoms): 127 to 249 s each on 16 vCPUs (AMD EPYC).", "a search for forms with more bound waters by a learned potential (OrbMol-v2, with a cheap continuum), with single points by B3LYP-D4 in C-PCM water in PySCF, 2 runs (16 to 18 atoms): 36 to 48 s each on 8 vCPUs (AMD EPYC).", "a search of outer waters by a learned potential (OrbMol-v2, with a cheap continuum), 9 runs (44 to 51 atoms): 655 to 1,194 s each on 32 vCPUs (AMD EPYC).", "relaxation with outer waters by B3LYP-D4 in C-PCM water, in PySCF, 15 runs (44 to 51 atoms): 477 to 1,557 s each on 16 vCPUs (AMD EPYC, Intel Xeon).", "a search of outer waters by a learned potential (OrbMol-v2, with a cheap continuum), with a closed-shell stand-in for the centre, 6 runs (46 to 51 atoms): 797 to 1,533 s each on 32 vCPUs (AMD EPYC, Intel Xeon).", "def2-TZVPD single points in PySCF, in three functionals in SMD water, 8 runs (44 to 49 atoms): 518 to 1,081 s each on 16 vCPUs (AMD EPYC, Intel Xeon).", "vibrations with outer waters by B3LYP-D4 in C-PCM water, in PySCF, 9 runs (44 to 51 atoms): 971 to 2,542 s each on 32 vCPUs (AMD EPYC, Intel Xeon).", "a search by a learned potential (OrbMol-v2, with a cheap continuum), with single points by B3LYP-D4 in C-PCM water in PySCF (18 atoms): 221 s on 16 vCPUs (AMD EPYC).", "a search by a learned potential (OrbMol-v2, with a cheap continuum), with single points and forces by B3LYP-D4 in C-PCM water in PySCF, 2 runs (18 to 21 atoms): 310 to 497 s each on 16 vCPUs (AMD EPYC).", "a search by a learned potential (OrbMol-v2, with a cheap continuum and a closed-shell stand-in for the centre), with single points by B3LYP-D4 in C-PCM water in PySCF (18 atoms): 198 s on 16 vCPUs (AMD EPYC).", "a search by a learned potential (OrbMol-v2, with a cheap continuum and a closed-shell stand-in for the centre), with single points and forces by B3LYP-D4 in C-PCM water in PySCF, 2 runs (18 to 21 atoms): 237 to 471 s each on 16 vCPUs (AMD EPYC, Intel Xeon).", "def2-TZVPD single points in PySCF, in three functionals in SMD water (51 atoms): 692 s on 32 vCPUs (AMD EPYC)."]}